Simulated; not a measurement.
{"formula": "Ba4AsS2Br", "space_group": "P2/m", "property": "electric field gradients and quadrupole couplings", "method": {"name": "r²SCAN+rVV10", "program": "dft", "known_error": "In our tests on 74 crystals, 83 quadrupole couplings of various elements lay typically 10% from the measured ones, and within 25% four times in five, though small ones can be far off."}, "notes": ["The gradients are for atoms at rest. Vzz is the tensor's principal value of largest size. A coupling is the size of eQVzz/h, for the isotope's tabulated quadrupole moment Q (Stone, IAEA, INDC(NDS)-0833, 2021). A site's number counts its element's sites in the structure's order."], "caution": "Some of these results are doubtful; see the notes after them.", "values": {"sites": {"Ba1": {"Vzz_1e21_V_per_m2": -11.2, "asymmetry": 0.17, "isotope": "137Ba", "quadrupole_coupling_size_MHz": 63.7, "highest_NQR_line_MHz": 32.0}, "Ba2": {"Vzz_1e21_V_per_m2": 8.77, "asymmetry": 0.09, "isotope": "137Ba", "quadrupole_coupling_size_MHz": 50.1, "highest_NQR_line_MHz": 25.1}, "As": {"Vzz_1e21_V_per_m2": 2.54, "asymmetry": 0.39, "isotope": "75As", "quadrupole_coupling_size_MHz": 19.1, "highest_NQR_line_MHz": 9.78}, "S1": {"Vzz_1e21_V_per_m2": -1.48, "asymmetry": 0.23, "isotope": "33S", "quadrupole_coupling_size_MHz": 2.48, "highest_NQR_line_MHz": 1.25}, "S2": {"Vzz_1e21_V_per_m2": -1.15, "asymmetry": 0.85, "isotope": "33S", "quadrupole_coupling_size_MHz": 1.93, "highest_NQR_line_MHz": 1.07}, "Br": {"Vzz_1e21_V_per_m2": -4.07, "asymmetry": 0.14, "Vzz_axis": "at 18° to its shortest bond (to Ba)", "isotope": "79Br", "quadrupole_coupling_size_MHz": 30.4, "highest_NQR_line_MHz": 15.2}}}, "structure": {"cell": {"a": 7.989, "b": 4.633, "c": 7.975, "beta": 108.92}, "sites": [["Ba", "2m", 0.2676, 0, 0.7694], ["Ba", "2n", 0.2561, 0.5, 0.2425], ["As", "1a", 0, 0, 0], ["S", "1e", 0.5, 0.5, 0], ["S", "1g", 0.5, 0, 0.5], ["Br", "1f", 0, 0.5, 0.5]], "relaxed_in": "r²SCAN+rVV10", "starting_structure": "a calculated one from the Alexandria database"}, "ground_state": {"method": "r²SCAN+rVV10", "program": "dft", "energy_above_hull_meV_per_atom": 34, "magnetic_order": "none"}, "notes_on_the_results": {"notes": ["By Löwdin's projections, Br's p orbital along the axis of Vzz holds 1.80 electrons, and the two across it 1.79 each on average. These counts move charge from anions to cations, so they compare only between sites with like neighbours, and to about 0.03 electron. In our tests an imbalance of under 0.2 electron followed the gradient poorly.", "Where the asymmetry is near 1, Vzz's sign and axis say little.", "The remaining notes are on the crystal's structure and ground state.", "At its size, the gap in r²SCAN+rVV10 is typically 20 to 40% too narrow, by our tests, and can be under half the real one."]}, "run_times": {"this_property": ["r²SCAN+rVV10 single point with electric field gradients (8 atoms, 128 k-points): 41 s on 4 vCPUs (Intel Xeon).", "r²SCAN+rVV10 single point (8 atoms, 128 k-points): 47 s on 4 vCPUs (Intel Xeon).", "Together these used 5.9 vCPU-minutes."]}}